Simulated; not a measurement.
{"formula": "Ba3Ta2Se9", "space_group": "P2_1/c", "property": "Bader charges", "method": {"name": "r²SCAN+rVV10, with Bader's analysis of the density", "program": "our DFT code", "known_error": "In our tests on over 100 crystals, our DFT code's and VASP's mean charges of an element differed by 0.01 e in the median, and by about 0.3 e at most, in perchlorates, where our DFT code's match a calculation with all the electrons."}, "notes": ["Sites are numbered by element in the order of the structure's list, and are given only where an element's atoms differ by 0.05 e or more.", "A Bader charge is not an oxidation state: in a salt it's usually smaller, and in an alloy it also counts how the atoms share the space.", "Our own script averages the atoms' charges, and gives any maximum of the density on a bond between two like atoms of a non-metal or metalloid to those atoms.", "The values leave out spin–orbit coupling.", "The remaining notes are on the crystal's structure and ground state.", "The gap in r²SCAN+rVV10 is typically 20 to 30% too narrow, by our tests."], "values": {"mean_charges_e": {"Ba": 1.5, "Ta": 1.88, "Se": -0.92}, "charges_of_unlike_sites_e": {"Se1": -1.08, "Se2": -1.01, "Se3": -0.88, "Se4": -0.97, "Se5": -0.57, "Se6": -0.93, "Se7": -0.71, "Se8": -1.09, "Se9": -1.02}, "mean_basin_volumes_Å3": {"Ba": 27.5, "Ta": 13.6, "Se": 32.1}}, "structure": {"cell": {"a": 7.366, "b": 12.394, "c": 17.605, "beta": 97.38}, "sites": [["Ba", "4e", 0.2381, 0.0871, 0.0848], ["Ba", "4e", 0.2475, 0.0638, 0.4175], ["Ba", "4e", 0.2505, 0.7477, 0.7472], ["Ta", "4e", 0.2163, 0.0624, 0.8508], ["Ta", "4e", 0.2757, 0.0682, 0.6527], ["Se", "4e", -0.0006, 0.0232, 0.2501], ["Se", "4e", 0.0073, 0.652, 0.5808], ["Se", "4e", 0.0084, 0.1932, 0.6175], ["Se", "4e", 0.195, 0.5841, 0.0703], ["Se", "4e", 0.2467, 0.2304, 0.7553], ["Se", "4e", 0.3185, 0.5787, 0.4385], ["Se", "4e", 0.4624, 0.21, 0.8798], ["Se", "4e", 0.4954, 0.5136, 0.2566], ["Se", "4e", 0.4897, 0.1611, 0.5816]], "relaxed_in": "r²SCAN+rVV10", "starting_structure": "a measured one from the Crystallography Open Database"}, "ground_state": {"method": "r²SCAN+rVV10", "program": "our DFT code", "energy_above_hull_meV_per_atom": 0, "magnetic_order": "none"}, "run_times": {"this_property": ["Our DFT code, r²SCAN+rVV10 single point with Bader charges (56 atoms, 30 k-points): 1.9 min on 16 vCPUs (AMD EPYC)."]}}